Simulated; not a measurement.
{"formula": "AgP2O6", "space_group": "Cmcm", "property": "band gap", "method": {"name": "HSE06, without phonons or spin–orbit coupling", "program": "dft", "known_error": "We have no test on such magnets, and in our tests on 44 magnetic insulators of 3d metals HSE06 missed the measured gap by 0.7 eV on average."}, "notes": ["Whether the gap is direct is judged in the zone of the magnetic cell, which is twice as large as the crystal's primitive cell and folds its bands.", "The remaining notes are on the crystal's structure and ground state.", "r²SCAN can choose the wrong magnetic order, or give one to a crystal that really has none."], "structure": {"cell": {"a": 10.102, "b": 9.009, "c": 4.985}, "sites": [["Ag", "4c", 0, 0.115, 0.25], ["P", "8g", 0.2176, 0.4134, 0.25], ["O", "8e", 0.3452, 0, 0], ["O", "8g", 0.1346, 0.9259, 0.25], ["O", "8g", 0.1655, 0.2589, 0.25]], "relaxed_in": "r²SCAN", "starting_structure": "a calculated one from the Open Quantum Materials Database"}, "values": {"band_gap_eV": 2.42, "gap_type": "indirect", "least_direct_gap_eV": 2.46, "sizes_of_the_largest_moments_within_atomic_spheres_μB": {"Ag": 0.58}}, "ground_state": {"method": "r²SCAN", "program": "dft", "energy_above_hull_meV_per_atom": 0, "band_gap_eV": 0.93, "magnetic_order": "antiferromagnetic"}, "notes_on_the_results": {"notes": ["The remaining notes are on the crystal's structure and ground state.", "The crystal's relaxation began in space group C2/c with 18 atoms in the primitive cell, and ended within 0.03 Å of the higher symmetry of space group Cmcm."]}, "run_times": {"this_property": ["HSE06 single point with band energies (36 atoms, 20 k-points, bands at 8 k-points, spin-polarised): 2.0 min on 16 vCPUs (AMD EPYC)."]}}